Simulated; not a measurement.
{"formula": "PbNp(PO4)2", "space_group": "R-3", "property": "refractive index and optical absorption", "method": {"name": "r²SCAN by independent particles, moved to HSE06's gap, without excitons, local fields, phonons or spin–orbit coupling", "program": "dft", "known_error": "We have no test on magnets, and in our tests on 54 other crystals with direct gaps over 1.2 eV, it missed the refractive index measured below the gap by 3% on average."}, "notes": ["Spin–orbit coupling, which is left out, splits a partly filled f shell, and may change the gap and this spectrum markedly.", "The onsets share the error of HSE06's gap. We have no test on such magnets, and in our tests on four magnetic dioxides of actinides HSE06 missed the measured gap by 0.3 eV on average.", "Coordinates of k are in the reciprocal axes of the conventional cell.", "The remaining notes are on the crystal's structure and ground state.", "A partly filled 5f shell has several states in r²SCAN, and a calculation can end in one that is up to 0.1 eV per atom above the lowest, with another gap and another ranking of the magnetic orders.", "The ground state's moments on neptunium are the spins alone, without the orbital moments that spin–orbit coupling brings. The real moments on neptunium, and their order, may be quite different, or they may vanish.", "r²SCAN puts the filled 5f levels of neptunium too high and the empty ones too low, so the real gap may be much wider than r²SCAN's, as it was by 1.5 to 2 eV in our tests of three dioxides.", "r²SCAN can choose the wrong magnetic order, or give one to a crystal that really has none."], "caution": "Some of these results are doubtful; see the notes after them.", "structure": {"cell": {"a": 4.964, "c": 22.294}, "sites": [["Pb", "3a", 0, 0, 0], ["Np", "3b", 0, 0, 0.5], ["P", "6c", 0, 0, 0.2527], ["O", "6c", 0, 0, 0.3204], ["O", "18f", -0.008, 0.2883, 0.2281]], "relaxed_in": "r²SCAN", "starting_structure": "a calculated one from the Alexandria database"}, "values": {"refractive_index_at_long_wavelengths": 1.86, "electronic_permittivity": 3.47, "refractive_index_at_589_nm": 1.89, "birefringence_at_long_wavelengths": 0.001, "birefringence_at_589_nm": 0.002, "abbe_number": 44, "onset_of_direct_absorption_at_1_per_μm_eV": 4.17, "onset_above_band_gap_eV": 0.18, "onset_of_direct_absorption_at_10_per_μm_eV": 5.85, "direct_absorption_at_589_nm_per_μm": 0, "efficiency_of_an_ideal_solar_cell_0.5_μm_thick_by_direct_absorption_percent": 0.0}, "ground_state": {"method": "r²SCAN", "program": "dft", "energy_above_hull_meV_per_atom": 18, "magnetic_order": "ferromagnetic", "kind_of_order_is_decided_in_this_method": false}, "notes_on_the_results": {"notes": ["Every transition is moved up by 2.07 eV, which makes the least direct gap 4.02 eV, as in HSE06. The band gap in HSE06 is 3.99 eV, and without phonons nothing is absorbed between the two.", "The transition across r²SCAN's least direct gap, at a point near k = (0.26, 0.03, 0), is forbidden or nearly so: its Kane energy 2|p|²/m is under 0.01 eV. No transition at that point up to 3.0 eV higher has a mean Kane energy of 1 eV.", "The polarisations' onsets lie close together: their spread, from where one reaches 1 per μm to where all do, is 0.05 eV.", "Up to 11 eV, the mean ε₂, smoothed by 0.1 eV, has peaks of 0.26 at 4.3 eV, 4.8 at 8.0 eV and 5.3 at 9.3 eV.", "The shift exceeds the gap that it corrects, so the strength of the absorption near the edge is uncertain. Where that absorption is strong, the index is uncertain too, even at long wavelengths. In a magnet one shift for all transitions is crude, and those within an ion's own shell, which colour many such crystals, are missing. With Pb and Np, spin–orbit coupling could lower the edge by anything from almost nothing to about 1.2 eV, and no value from this spectrum is corrected for that. If p, d or f levels of Pb and Np form a band edge, spin–orbit coupling mixes them, which can brighten a weak or forbidden transition, though not one that parity forbids. r²SCAN misplaces the f levels of Np, so the transitions from or to them are unreliable.", "The remaining notes are on the crystal's structure and ground state.", "The magnetic order is undecided, since the lowest states are too close to rank with confidence.", "The gap depends on the order: in r²SCAN and on the same k-points, another state, with opposed spins and no net moment, has a gap that is 0.07 eV wider."]}, "run_times": {"this_property": ["HSE06 single point with band energies, 2 runs (12 atoms, 49 k-points, bands at 4 k-points, spin-polarised): 86 s to 1.8 min each on 16 vCPUs (Intel Xeon).", "PBEsol+U single point, 6 runs (12 atoms, 25 k-points, spin-polarised): 8 to 90 s each on 4 vCPUs (Intel Xeon), summing to 5.0 min.", "PBEsol+U search for the lowest filling of the orbitals (12 atoms, 25 k-points, spin-polarised, light settings): 3.6 min on 4 vCPUs (Intel Xeon).", "PBEsol+U single point, with its SCF unconverged (12 atoms, 25 k-points, spin-polarised): 67 s on 4 vCPUs (Intel Xeon).", "r²SCAN single point with independent-particle optics, 2 runs (12 atoms, 256 k-points, spin-polarised): 37 s (1 k-point for the optics, 30 empty bands) and 6.4 min (48 empty bands, k·p interpolation between the k-points) on 16 vCPUs (Intel Xeon).", "Together these used 3.4 vCPU-hours."]}}